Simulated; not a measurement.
{"formula": "Ho2Pd2In", "space_group": "P4/mbm", "property": "orbital make-up of the electronic states", "method": {"name": "r²SCAN, with Löwdin's projections of the states", "program": "our DFT code", "known_error": "In our tests on 61 crystals, our DFT code and VASP agreed within 0.05 eV on a centre and 1 point on a share nine times in ten, but another choice of orbitals often changes a share by 10 to 60% of itself, and typically moves a centre by 0.1 eV, or by 0.3 for an early metal's d and 0.7 for a metal's p."}, "notes": ["Our DFT code projects the states on free atoms' orbitals, made orthogonal by Löwdin's method, and our own script averages over energy, so counts and shares are approximate.", "A shell's centre is the mean energy of the middle 80% of its filled states, over all its element's atoms, and its marks are the means around their 10% and 90% points. Its count includes its share of the bonds, so a formally empty shell has one too.", "Energies are from the Fermi level, and states are counted down to −12 eV, or −17 for Ho 5d, In 5s and In 5p. A shell may have gaps between its marks, so its centre is a mean and needn't be a level. Weight in a distant band can pull a mark far out, and the centre too.", "Densities of states are of both spins, and are converged to about 5%, except beside narrow peaks and in dips. Those at the Fermi level are averaged over about 0.1 eV, so beside a steep edge they take in its tail.", "The rest of the states lies in shells that aren't named, such as most elements' outer s, or in no orbital, as between the atoms. Most metals' empty p shells aren't projected on, so their neighbours' counts and shares take in part of that weight.", "The d shell of Ho is wide enough to take in part of the neighbours' states, so its weight in the filled states and at the Fermi level can be too high.", "These states are calculated without spin–orbit coupling, which would split In 5p.", "The remaining notes are on the crystal's structure and ground state.", "Ho is calculated as trivalent, with its 4f electrons held in the core, so their moment and levels are left out. Its PAW file is pslibrary's, regenerated with an added f projector that was set by agreement with VASP."], "caution": "The crystal's structure or ground state is in some doubt; see the notes after the results.", "values": {"filled_shells": {"Ho 5d": {"electrons_per_atom": 2.0, "centre_eV": -2.51, "lower_mark_eV": -5.0, "upper_mark_eV": -0.3}, "Pd 4d": {"electrons_per_atom": 9.3, "centre_eV": -3.48, "lower_mark_eV": -4.4, "upper_mark_eV": -2.4}, "In 5s": {"electrons_per_atom": 1.2, "centre_eV": -5.7, "lower_mark_eV": -7.2, "upper_mark_eV": -1.9}, "In 5p": {"electrons_per_atom": 2.3, "centre_eV": -2.25, "lower_mark_eV": -4.8, "upper_mark_eV": -0.3}}, "states_at_the_fermi_level_per_eV_per_atom": 0.49, "mean_states_per_eV_per_atom_in_ranges_from_the_fermi_level": {"−1.5 to 0 eV": 0.48, "−0.3 to 0 eV": 0.55, "0 to 0.3 eV": 0.48, "0 to 1.5 eV": 0.51}, "shares_at_the_fermi_level_percent": {"Ho 5d": 49, "In 5p": 24, "Pd 4d": 10, "In 5s": 1, "the rest": 17}, "states_at_the_fermi_level_per_eV_per_atom_of_its_element": {"Ho 5d": 0.59, "Pd 4d": 0.12, "In 5s": 0.036, "In 5p": 0.58}}, "structure": {"cell": {"a": 7.675, "c": 3.642}, "sites": [["Ho", "4g", 0.1736, 0.6736, 0], ["Pd", "4h", 0.372, 0.872, 0.5], ["In", "2b", 0, 0, 0.5]], "relaxed_in": "r²SCAN", "starting_structure": "a calculated one from the Materials Project"}, "ground_state": {"method": "r²SCAN", "program": "our DFT code", "energy_above_hull_meV_per_atom": 0, "magnetic_order_without_4f_moments": "none"}, "notes_on_the_results": {"notes": ["Within 1.5 eV of the Fermi level the density of states, per eV and atom and averaged over about 0.1 eV, is highest (0.67) at +0.40 eV. Within 1.5 eV of the Fermi level it is lowest (0.36) at the upper end of that range.", "The remaining notes are on the crystal's structure and ground state.", "Learned potentials relaxed some other structures of this formula and put them higher, and DFT didn't calculate them, so one may still be lower."]}, "run_times": {"this_property": ["Our DFT code, r²SCAN single point with density of states (10 atoms, 250 k-points, 1,458-point k-mesh for the density of states): 22 s on 16 vCPUs (AMD EPYC)."]}}